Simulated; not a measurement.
{"formula": "CrOF", "space_group": "P2_1/c", "property": "altermagnetism and spin splitting", "method": {"name": "r²SCAN+U (U = 1 eV on Cr)", "program": "dft", "known_error": "Its classing of a given order agreed with a second analysis for all 137 antiferromagnets in our tests, so it is as sure as the calculated order and structure."}, "notes": ["The remaining notes are on the crystal's structure and ground state.", "In our tests on oxides, the gap in r²SCAN with a U missed measured ones by 0.5 eV on average, and was about as often too wide as too narrow.", "r²SCAN+U can choose the wrong magnetic order, or give one to a crystal that really has none."], "structure": {"cell": {"a": 5.02, "b": 4.498, "c": 5.529, "beta": 91.33}, "sites": [["Cr", "4e", 0.2259, 0.0157, 0.3535], ["O", "4e", 0.0826, 0.2238, 0.6172], ["F", "4e", 0.4199, 0.7439, 0.1125]], "relaxed_in": "r²SCAN+U (U = 1 eV on Cr)", "starting_structure": "a calculated one from the Materials Project"}, "values": {"is_altermagnet": false, "largest_spin_moment_within_a_sphere_μB": 2.34, "best_other_order_less_best_altermagnet_meV_per_magnetic_atom": -8.3}, "ground_state": {"method": "r²SCAN+U", "program": "dft", "energy_above_hull_meV_per_atom": 69, "magnetic_order": "antiferromagnetic"}, "notes_on_the_results": {"notes": ["In the calculated order, spins are opposed in all of the Cr–Cr pairs at 2.82 Å and in all at 3.16 Å. The real crystal's pattern can be another.", "It isn't an altermagnet, since an inversion takes one spin's atoms to the other's, which makes the two spins' bands the same at every k-point. Of the orders that were searched, the best altermagnet lies 8.3 meV per Cr higher. That compares the best order of each sort on the structure and k-points of the search's rougher runs, and so leaves out what each gains by relaxing.", "The remaining notes are on the crystal's structure and ground state.", "Another structure of this formula, one from the Materials Project in space group Pmmn, lies 34 meV per atom below the crystal."]}}